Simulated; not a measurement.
{"formula": "CaIn2Te4", "space_group": "Cccm", "property": "orbital make-up of the electronic states", "method": {"name": "r²SCAN+rVV10, with Löwdin's projections of the states", "program": "our DFT code", "known_error": "In our tests on 61 crystals, our DFT code and VASP agreed within 0.05 eV on a centre and 1 point on a share nine times in ten, but another choice of orbitals often changes a share by 10 to 60% of itself, and typically moves a centre by 0.1 eV, or by 0.3 for an early metal's d and 0.7 for a metal's p."}, "notes": ["Our DFT code projects the states on free atoms' orbitals, made orthogonal by Löwdin's method, and our own script averages over energy, so counts and shares are approximate.", "A shell's centre is the mean energy of the middle 80% of its filled states, over all its element's atoms, and its marks are the means around their 10% and 90% points. Its count includes its share of the bonds, so a formally empty shell has one too.", "Energies are from the valence-band top, and states are counted down to −17 eV. A shell may have gaps between its marks, so its centre is a mean and needn't be a level. Weight in a distant band can pull a mark far out, and the centre too.", "The shares of the highest filled and the lowest empty state are means over any states that are degenerate with them. Those within 0.3 eV can differ, since a flatter band nearby can outweigh that state.", "The rest of the states lies in shells that aren't named, such as most elements' outer s, or in no orbital, as between the atoms. Most metals' empty p shells aren't projected on, so their neighbours' counts and shares take in part of that weight.", "The empty d shell of Ca is projected on for the shares, and not for the counts.", "The d shell of Ca is wide enough to take in part of the neighbours' states, so its weight in the filled states can be too high.", "These states are calculated without spin–orbit coupling, which would split In 5p and Te 5p.", "The remaining notes are on the crystal's structure and ground state.", "Without spin–orbit coupling, a narrow gap in r²SCAN+rVV10 of a compound of Sb, Te, Hg or Tl can be too wide as well as too narrow."], "caution": "The crystal's structure or ground state is in some doubt; see the notes after the results.", "structure": {"cell": {"a": 7.168, "b": 11.482, "c": 11.538}, "sites": [["Ca", "4a", 0, 0, 0.25], ["In", "8l", 0.0032, 0.2699, 0], ["Te", "8k", 0.25, 0.25, 0.1885], ["Te", "8l", 0.2207, 0.9365, 0]], "relaxed_in": "r²SCAN+rVV10", "starting_structure": "a calculated one from the Alexandria database"}, "values": {"filled_shells": {"In 5s": {"electrons_per_atom": 1.1, "centre_eV": -5.67, "lower_mark_eV": -11.2, "upper_mark_eV": -2.9}, "In 5p": {"electrons_per_atom": 1.7, "centre_eV": null, "lower_mark_eV": null, "upper_mark_eV": -1.1}, "Te 5s": {"electrons_per_atom": 1.8, "centre_eV": -10.55, "lower_mark_eV": -11.5, "upper_mark_eV": -6.9}, "Te 5p": {"electrons_per_atom": 4.6, "centre_eV": -1.97, "lower_mark_eV": -4.5, "upper_mark_eV": -0.6}}, "shares_within_0.3_eV_of_the_valence_band_top_percent": {"Te 5p": 90, "Ca 3d": 4, "In 5p": 3, "Te 5s": 1, "the rest": 1}, "shares_within_0.3_eV_of_the_conduction_band_bottom_percent": {"In 5s": 40, "Te 5p": 37, "In 5p": 8, "Ca 3d": 6, "Te 5s": 4, "the rest": 5}, "shares_of_the_highest_filled_state_percent": {"Te 5p": 92, "In 5p": 3, "Ca 3d": 3, "Te 5s": 1, "the rest": 1}, "shares_of_the_lowest_empty_state_percent": {"In 5s": 49, "Te 5p": 35, "Ca 3d": 9, "In 5p": 2, "the rest": 5}}, "ground_state": {"method": "r²SCAN+rVV10", "program": "our DFT code", "energy_above_hull_meV_per_atom": 33, "magnetic_order": "none"}, "notes_on_the_results": {"notes": ["Part of In 5p lies far down, among the s bands, which pull its lower mark down to −10.9 eV, and can pull its centre too, which comes out at −4.68 eV, so neither is given as a value.", "The remaining notes are on the crystal's structure and ground state.", "Learned potentials relaxed some other structures of this formula and put them higher, and DFT didn't calculate them, so one may still be lower."]}, "run_times": {"this_property": ["Our DFT code, r²SCAN+rVV10 single point with density of states, 2 runs (14 atoms, 48 k-points, 405-point k-mesh for the density of states): 37 to 42 s each on 16 vCPUs (AMD EPYC).", "Of these, the runs added for the analysis of the shells (methods run: r²SCAN+rVV10) used 11 vCPU-minutes.", "Of these, the runs added for the analysis of the band edges (methods run: r²SCAN+rVV10) used 9.9 vCPU-minutes.", "A calculation may also rest on runs that weren't added for it."]}}